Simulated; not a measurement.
{"formula": "BaPuBr6", "space_group": "R-3", "property": "magnetic ground state among collinear orders", "method": {"name": "r²SCAN+U (U = 1 eV on Pu)", "program": "dft", "known_error": "Our tests don't give its error for the magnetic order of a compound of Np or Pu, and it can choose the wrong order, or give one to a crystal that really has none."}, "notes": ["The moments are spins alone, and a site's is that within a sphere whose radius is about 0.4 of its atom's shortest bond.", "The values with spin–orbit coupling rest on a further run, with no atom moved and the spins started along c. All the others leave it out. A small change in an actinide's spin doesn't show that the coupling matters little.", "The moments on plutonium are the spins alone, without the orbital moment, which opposes the spin and is usually as large or larger. The real moments on plutonium, and their order, may be quite different, or they may vanish."], "caution": "Some of these results are doubtful; see the notes after them.", "structure": {"cell": {"a": 7.18, "c": 20.793}, "sites": [["Ba", "3a", 0, 0, 0], ["Pu", "3b", 0, 0, 0.5], ["Br", "18f", 0.0049, 0.3768, 0.088]], "relaxed_in": "r²SCAN+U (U = 1 eV on Pu)", "starting_structure": "a calculated one from the Alexandria database"}, "values": {"magnetic_order": "ferromagnetic", "kind_of_order_is_decided_in_this_method": false, "net_moment_μB_per_formula_unit": 4.0, "magnetisation_T": 0.15, "site_moments_μB": {"Pu": 4.04, "Br": -0.04}, "with_spin_orbit": {"sizes_of_spin_moments_μB": {"Pu": 3.84}, "net_spin_moment_μB_per_formula_unit": 3.86}, "without_it_on_the_same_k_points": {"sizes_of_spin_moments_μB": {"Pu": 4.04}, "net_spin_moment_μB_per_formula_unit": 4.0}, "list_of_orders": [{"order": "parallel spins", "energy_meV_per_magnetic_atom": 0}, {"order": "spins opposed in 2/3 of the Pu–Pu pairs at 7.18 Å and 2/3 at 8.08 Å", "energy_meV_per_magnetic_atom": 0.1}, {"order": "spins opposed in 2/3 of the Pu–Pu pairs at 7.18 Å and 1/3 at 8.08 Å", "energy_meV_per_magnetic_atom": 0.1}, {"order": "spins opposed in none of the Pu–Pu pairs at 7.18 Å and all at 8.08 Å", "energy_meV_per_magnetic_atom": 0.4}]}, "ground_state": {"method": "r²SCAN+U", "program": "dft", "energy_above_hull_meV_per_atom": 35}, "notes_on_the_results": {"notes": ["By their coarse meshes of k-points, the list's energies can be several meV off.", "The magnetic order is undecided, since the lowest states are too close to rank with confidence. One of them has opposed spins and no net moment, and the values are for another. The spins lie 7.2 Å or more apart and hardly couple, so they would be paramagnetic at all but the lowest temperatures.", "This is the lowest state found from four collinear starts. The list's distances and energies, per Pu, are from rougher runs with fewer k-points, on the structure relaxed from parallel spins. With the full k-points, and relaxed only where that promised a gain, the best other state lies 0.1 meV per Pu higher. The gap depends on the order: in r²SCAN+U and on the same k-points, another state, with opposed spins and no net moment, has a gap that is 0.08 eV wider. In the rougher runs, an opposed order at +0.4 meV per Pu has a gap in r²SCAN+U that is 0.14 eV wider than parallel spins'.", "The electrons with a U may settle in several states, and this is the lowest that a search found in this cell."]}}